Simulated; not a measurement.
{"formula": "Y3InC", "space_group": "Pm-3m", "property": "surface energy and work function", "of": {"face": "(1 0 0)", "terminations": ["YIn, with Y2C at 2.46 Å beneath it as cut", "Y2C, with YIn at 2.46 Å beneath it as cut"]}, "method": {"name": "r²SCAN on a slab", "program": "dft", "known_error": "In our r²SCAN tests, work functions were 0.2 eV too low on average and up to 0.7 (37 faces of 16 crystals), and five elements' mean surface energies within 21% of measurement; compounds' are untested."}, "notes": ["The surface stress is rough: in our test on one face of a metal, it went from 0.8 to 1.9 N/m with the mesh and the thickness.", "The cut breaks 16.5 Y–In (3.48 Å), 16.5 Y–Y (3.48 Å) and 4.1 Y–C (2.46 Å) bonds per nm², for the two new faces together.", "The slab's two sides differ, so its energy and stress are their means, and any pair of numbers is in the order of the terminations.", "The slab is bare and stoichiometric. A learned potential (PET-OMat) chose its cut and starting positions, from which r²SCAN relaxed it, with its middle held. A reconstruction may have been missed, and no other thickness was tried."], "caution": "The crystal's structure or ground state is in some doubt; see the notes after the results.", "values": {"mean_surface_energy_J_per_m2": 1.25, "work_function_eV": [3.13, 3.28], "mean_tensile_surface_stress_averaged_over_directions_N_per_m": 0.9, "outer_atoms_move_out_from_slab_middle_A": [{"Y": -0.1, "In": -0.35}, {"Y": 0.02, "C": -0.09}]}, "structure": {"cell": {"a": 4.919}, "sites": [["Y", "3c", 0, 0.5, 0.5], ["In", "1a", 0, 0, 0], ["C", "1b", 0.5, 0.5, 0.5]], "relaxed_in": "r²SCAN", "starting_structure": "a calculated one from the Materials Project", "slab": {"atoms": 15, "thickness_A": 14.8, "surface_cell": {"a": 4.92, "b": 4.92, "gamma": 90.0}}}, "ground_state": {"method": "r²SCAN", "program": "dft", "energy_above_hull_meV_per_atom": 0, "magnetic_order": "none"}, "notes_on_the_results": {"notes": ["The remaining notes are on the crystal's structure and ground state.", "The ground state's bands, in r²SCAN, touch or overlap only slightly, and that functional can close a real gap."]}, "run_times": {"this_property": ["The learned potential PET-OMat, first guess at the structure, which DFT may not use (5 atoms): 11 s on 4 vCPUs (Intel Xeon).", "The learned potential PET-OMat, screening and relaxations of candidate slabs, 3 runs (at most 112 atoms): from 24 s (1 face) to 1.8 min (7 faces) on 16 vCPUs (Intel Xeon), summing to 2.9 min.", "r²SCAN relaxation in a fixed cell, 3 runs (cell with vacuum, 5 steps): from 16 s (15 atoms, 64 k-points) to 44 s (20 atoms, 48 k-points) on 16 vCPUs (AMD EPYC), summing to 95 s.", "r²SCAN single point, 4 runs: from 14 s (5 atoms, 1,694 k-points) to 32 s (5 atoms, 1,672 k-points) on 4 vCPUs (AMD EPYC), summing to 1.8 min.", "r²SCAN single point, 2 runs (cell with vacuum): 36 s (25 atoms, 64 k-points) and 45 s (20 atoms, 88 k-points) on 16 vCPUs (AMD EPYC).", "Together these used 1.7 vCPU-hours.", "These runs were for 3 cuts of its faces together."]}}